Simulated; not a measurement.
{"formula": "C7H16N8O4S2", "space_group": "C2", "property": "spin–orbit splittings at the band edges", "method": {"name": "r²SCAN with spin–orbit coupling", "program": "dft", "known_error": "In our tests on 11 semiconductors with no atom heavier than tellurium, r²SCAN's split-off energies were typically 5% under the measured ones (in Carrier and Wei, arXiv:cond-mat/0403409), while its gaps are usually too narrow, and its spin splittings have had only one test against measurement (Sakano et al., arXiv:1205.3005)."}, "notes": ["The bands, and so the gap, were made self-consistent with spin–orbit coupling, with no atom moved.", "Coordinates of k are in the reciprocal axes of the conventional cell.", "The remaining notes are on the crystal's structure and ground state.", "In a crystal of molecules, the gap in r²SCAN+rVV10 was typically 35 to 45% narrower than by G₀W₀ in our tests."], "structure": {"cell": {"a": 25.964, "b": 3.886, "c": 15.642, "beta": 119.78}, "sites": [["C", "2a", 0, 0, 0], ["C", "2b", 0, 0.4833, 0.5], ["C", "4c", 0.0304, 0.2256, 0.959], ["C", "4c", 0.0511, 0.2563, 0.572], ["C", "4c", 0.1041, 0.4116, 0.3544], ["C", "4c", 0.1205, 0.6591, 0.8412], ["C", "4c", 0.1628, 0.6294, 0.2788], ["C", "4c", 0.1943, 0.7012, 0.784], ["H", "4c", 0.0148, 0.644, 0.4594], ["H", "4c", 0.0333, 0.8421, 0.0589], ["H", "4c", 0.0246, 0.2179, 0.256], ["H", "4c", 0.039, 0.2139, 0.3773], ["H", "4c", 0.0426, 0.6214, 0.8427], ["H", "4c", 0.0407, 0.8398, 0.7428], ["H", "4c", 0.0794, 0.4073, 0.2111], ["H", "4c", 0.1097, 0.9109, 0.7217], ["H", "4c", 0.1282, 0.4764, 0.1331], ["H", "4c", 0.1291, 0.4273, 0.4977], ["H", "4c", 0.1312, 0.4061, 0.9612], ["H", "4c", 0.1588, 0.9369, 0.6483], ["H", "4c", 0.178, 0.6296, 0.461], ["H", "4c", 0.1915, 0.7362, 0.1827], ["H", "4c", 0.1949, 0.4291, 0.9448], ["H", "4c", 0.2308, 0.7661, 0.6973], ["O", "4c", 0.0018, 0.3435, 0.1275], ["O", "4c", 0.0473, 0.1366, 0.6438], ["O", "4c", 0.0844, 0.2912, 0.0121], ["O", "4c", 0.0928, 0.1922, 0.5554], ["N", "4c", 0.0542, 0.2384, 0.3291], ["N", "4c", 0.0644, 0.7452, 0.8118], ["N", "4c", 0.1142, 0.4811, 0.2785], ["N", "4c", 0.1398, 0.5035, 0.4459], ["N", "4c", 0.1415, 0.7705, 0.7817], ["N", "4c", 0.1517, 0.4828, 0.9225], ["N", "4c", 0.1599, 0.6125, 0.1919], ["N", "4c", 0.1944, 0.8087, 0.7035], ["S", "4c", 0.2196, 0.8178, 0.3772], ["S", "4c", 0.2471, 1.0065, 0.1219]], "relaxed_in": "r²SCAN+rVV10", "starting_structure": "a measured one from the Crystallography Open Database"}, "values": {"r²SCAN_gap_without_the_coupling_eV": 3.49, "r²SCAN_gap_with_the_coupling_eV": 3.49, "valence_top_at": "Γ", "conduction_bottom_at": "zone-boundary point k = (0, 0, 0.5)", "valence_spin_splitting_meV": 0, "valence_spin_splitting_coefficient_α_eV_Å": "under 0.05", "conduction_spin_splitting_meV": 0, "conduction_spin_splitting_coefficient_α_eV_Å": "under 0.05"}, "ground_state": {"method": "r²SCAN+rVV10", "program": "dft", "energy_above_hull_meV_per_atom": 68, "magnetic_order": "none"}, "notes_on_the_results": {"notes": ["Without the coupling, neither edge is a threefold level that lies clear of the other bands, so no split-off energy is given.", "Spins at the valence edge: the band's two branches lie within 1 meV of each other. Near Γ they have no splitting that is linear in k, or one with a coefficient under 0.05 eV Å. The fit gives about 0.042, which is too small to be resolved here.", "Spins at the conduction edge: the band's two branches lie within 1 meV of each other. Near the zone-boundary point k = (0, 0, 0.5) they have no splitting that is linear in k, or one with a coefficient under 0.05 eV Å."]}, "run_times": {"this_property": ["r²SCAN single point, 2 runs (74 atoms): 7 s (20 k-points) and 36 s (80 k-points) on 16 vCPUs (AMD EPYC).", "r²SCAN single point with band energies, 2 runs (74 atoms, 20 k-points): 65 s (bands at 27 k-points) and 94 s (bands at 48 k-points) on 16 vCPUs (Intel Xeon).", "r²SCAN+SOC single point with band energies (74 atoms, 20 k-points, with a search for the band edges over many further k-points): 3.1 min on 16 vCPUs (Intel Xeon).", "Together these used 1.7 vCPU-hours."]}}